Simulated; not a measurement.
{"formula": "Mg6Se5S", "space_group": "C2/m", "property": "point defect", "of": {"defect": "Se vacancy", "site": ["Se", "4g", 0, 0.3331, 0]}, "method": {"name": "HSE06 supercell at one k-point, with the atoms held where r²SCAN left them after a search in PBEsol, and corrected for its size", "program": "VASP 6.6.1, with our DFT code for the band gap and the permittivities, and pydefect 0.10.1 for the correction", "known_error": "Seven anion vacancies' levels were 0.5 eV from measured ones on average."}, "notes": ["Charges from +2 to 0 were calculated, in a supercell of 48 atoms whose images lie 10.2 Å apart. There, at one mean-value k-point, away from Γ, VASP relaxed nine defect structures with PBEsol, and then, with r²SCAN, the best at each charge that the defect held. A relaxation stops, often at its first step in the second functional, once it is predicted to gain under 4 meV more in the first or 8 meV in the second, and that gain is counted. One that runs out of steps may have up to 50 meV left. The size correction (after Kumagai and Oba) uses a static permittivity of 17.1 to 17.2 by axis. Of three sites it is on the one that is lowest at a charge of +2, by 0.03 and 0.16 eV in PBEsol. Its other charges were started only there, and on another site its levels may differ.", "The remaining notes are on the crystal's structure and ground state.", "The gap in r²SCAN is typically 20 to 30% too narrow, by our tests."], "caution": "Some of these results are doubtful; see the notes after them.", "structure": {"cell": {"a": 6.65, "b": 11.519, "c": 6.648, "beta": 109.47}, "sites": [["Mg", "4i", 0.2573, 0, 0.7463], ["Mg", "8j", 0.2447, 0.3375, 0.7469], ["Se", "2a", 0, 0, 0], ["Se", "4g", 0, 0.3331, 0], ["Se", "4h", 0, 0.1669, 0.5], ["S", "2d", 0, 0.5, 0.5]], "relaxed_in": "r²SCAN", "starting_structure": "a calculated one from the Alexandria database"}, "values": {"host_band_gap_eV": 2.78, "stable_charges": [2, 1, 0], "further_charges_may_be_stable": true, "transition_levels": [{"charges": "+2/+1", "above_valence_band_eV": 2.1, "below_conduction_band_eV": 0.68}, {"charges": "+1/0", "above_valence_band_eV": 2.2, "below_conduction_band_eV": 0.57}]}, "ground_state": {"method": "r²SCAN", "program": "our DFT code", "energy_above_hull_meV_per_atom": 16, "magnetic_order": "none"}, "notes_on_the_results": {"notes": ["VASP then ran HSE06 on three of the defect's structures and on the perfect cell, with the atoms held. Those are the states that were stable in r²SCAN or might become so, and the hybrid hasn't tested any other charge. The valence-band top is the perfect cell's highest level, moved by r²SCAN's step from its k-point to the true top, and the gap of 2.8 eV is HSE06's by our DFT code.", "As the Fermi level rises through the gap, the defect's charge goes from +2 to +1, then 0. (+2/+1) lies 2.10 eV above the valence-band top and 0.68 eV below the conduction-band bottom. (+1/0) lies 2.20 eV above the valence-band top and 0.57 eV below the conduction-band bottom. No negative state was found to be stable in the gap.", "Counting from the valence-band top, the study from r²SCAN's energies, in the same gap, has (+2/+1) at 2.13 eV; (+1/0) at 2.31 eV.", "At a charge of +2, its 6 nearest Mg (at first 2.70 to 2.77 Å away) move about 0.3 Å outwards. At a charge of +1, with one unpaired electron and 52% of the atoms' spin on four Se and four Mg, its 6 nearest Mg (at first 2.70 to 2.77 Å away) move about 0.1 Å outwards. At a charge of 0, its 6 nearest Mg (at first 2.70 to 2.77 Å away) move by up to 0.2 Å inwards.", "No run was made at a negative charge, since the search stops where PBEsol shows no level of the defect's own for more electrons, so such a state isn't ruled out.", "The charge +1 is stable by only 0.05 eV, which is within this method's error, so it may not be stable at all. HSE06 often makes so wide a gap too narrow, by a few tenths of an eV or, in the widest, by over 2 eV, so levels may lie further from one edge or both than is given, and one just inside the true gap may be missed."]}, "run_times": {"this_property": ["Our DFT code, r²SCAN single point (12 atoms, 36 k-points): 6 s on 4 vCPUs (AMD EPYC).", "Our DFT code, HSE06 single point with band energies (12 atoms, 36 k-points, bands at 2 k-points): 66 s on 16 vCPUs (AMD EPYC).", "Our DFT code, r²SCAN single point with band energies (12 atoms, 100 k-points, bands at 4 k-points): 13 s on 4 vCPUs (AMD EPYC).", "Our DFT code, r²SCAN DFPT Γ-point phonons, permittivity and Born charges with their ground state (12 atoms, 4×4×4 k-mesh, further k-points of its own for the field's response): 51 s on 16 vCPUs (AMD EPYC).", "pydefect, finite-size charge corrections, 10 runs: 2 s each on 4 vCPUs (AMD EPYC), summing to 20 s.", "Its runs, timed or not, include those on the perfect crystal, and the semilocal search for the defect's structures."]}}